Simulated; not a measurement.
{"formula": "Mo2Ga2C", "space_group": "P6_3/mmc", "property": "electron–phonon coupling and superconductivity", "method": {"name": "Harmonic phonons and their coupling to the electrons by linear response in r²SCAN, without spin–orbit coupling, and then the isotropic Eliashberg equations, with an assumed μ* of 0.13, the conventional value (arXiv:cond-mat/9604124), which we take at the phonons' root mean square energy", "program": "dft", "known_error": "In our tests on 39 superconductors it gave 0.3 to 5.5 times the measured transition temperature, and typically 1.3 times, on 20 its λ was typically 1.5 times the value inferred from experiment, and a few metals that hardly superconduct, or don't, got transitions of up to 12 K."}, "notes": ["The mesh of phonons stands for a supercell 12 Å wide. The electrons' smearing of 0.4 eV, with which the phonons were calculated, can hide a weak charge-density wave. For the sums over the Fermi surface, the phonons and their coupling were interpolated onto a much denser mesh.", "A transition temperature of zero means that none was found down to 0.1 K."], "values": {"electron_phonon_coupling_lambda": 0.3, "lambda_by_the_element_that_moves": {"Mo": 0.12, "Ga": 0.12, "C": 0.05}, "three_lowest_branches_share_of_lambda_percent": 13, "most_strongly_coupled_share_of_the_zone_that_gives_half_of_lambda_percent": 42, "superconducting_temperature_K": 0.0, "superconducting_temperature_at_other_mu_star_K": {"0.10": 0.12, "0.16": 0}, "superconducting_temperature_anisotropic_K": 0.0, "sommerfeld_coefficient_with_phonon_enhancement_mJ_per_K2_per_mol_of_formula_units": 5.3, "states_of_both_spins_at_fermi_level_per_eV_per_atom": 0.35, "plasma_energy_eV": 3.6, "root_mean_square_fermi_speed_1e6_m_per_s": 0.45, "coupling_weighted_logarithmic_mean_phonon_energy_meV": 23, "coupling_weighted_root_mean_square_phonon_energy_meV": 37, "lambda_times_mean_square_phonon_energy_meV2": 400, "phonon_energy_below_which_half_of_lambda_lies_meV": 23, "highest_phonon_energy_meV": 81}, "structure": {"cell": {"a": 3.048, "c": 17.96}, "sites": [["Mo", "4f", "1/3", "2/3", 0.0652], ["Ga", "4f", "1/3", "2/3", 0.6817], ["C", "2a", 0, 0, 0]], "relaxed_in": "r²SCAN", "starting_structure": "a calculated one from the Materials Cloud three-dimensional crystals database, as copied in the data set Massive Atomic Diversity"}, "ground_state": {"method": "r²SCAN", "program": "dft", "energy_above_hull_meV_per_atom": 22, "magnetic_order": "none"}, "notes_on_the_results": {"notes": ["With an eighth of the points on the mesh for the Fermi surface, λ comes out 4% higher. The full mesh's density of states is within 3% of the converged one. The phonons' own mesh wasn't refined. At q = (0, 0, 0.5) and q = (0.5, 0, 0.5) in the reciprocal axes of the cell that is given, where a distortion would double the primitive cell, the phonons are merely interpolated, so an instability there could be missed."]}, "run_times": {"this_property": ["r²SCAN single point, 2 runs (10 atoms): 5 s (128 k-points) and 8 s (768 k-points) on 4 vCPUs (AMD EPYC).", "r²SCAN relaxation, 2 runs (10 atoms, 5 steps): 7 s (432 k-points) and 10 s (768 k-points) on 16 vCPUs (AMD EPYC).", "r²SCAN DFPT electron–phonon coupling with its ground state, Boltzmann resistivity and Eliashberg equations (10 atoms, 432 k-points, 16-point q-mesh, 8,192-point fine k- and q-mesh): 40 min on 60 vCPUs (Intel Xeon).", "Together these used 41 vCPU-hours."]}}